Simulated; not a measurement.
{"material": "amorphous SiO₂/largely crystalline HfO₂ with an oxide layer of 75% Mg and 25% Pr", "family": "dipole layers between amorphous silica and largely crystalline hafnia", "design": {"dopant": "Mg", "codopant": "Pr", "share": 25}, "added_cations_1e14_per_cm2": {"Mg": 5.44, "Pr": 1.81}, "method": "Learned potentials made this structure. NEP89 quenched the two films, and PET-MAD relaxed them, and then, with every mass set to 25 u, melted the middle of the stack at 5000 K, held it at 3200 K for 4.5 ps, cooled it to 1400 K in 9 ps and then to 100 K, and relaxed it. r²SCAN in our DFT code at 500 eV (PAW, Γ point, dipole correction) then relaxed it for up to 12 steps, towards 0.12 eV/Å. Atoms tagged 0 stayed where the potentials put them, and those tagged 2 moved as one body. The undoped stacks' and crystalline oxides' values were calculated beforehand in our DFT code, with the same PAW files. A threshold shift is the vacuum step of a blank, which is the same stack with a layer of HfO₂, less this stack's. The learned potential is poor for open 4f shells, so it melted La in place of Pr, and only the DFT relaxation tells the two apart. There Pr is trivalent, with its 4f electrons held in the core, so their levels are left out of the gap.", "check_against_measurements": "This method missed its check: for six elements, differences between mean shifts were 0.32 V off, where 0.25 was allowed and predicting no change gives 0.44. That supports a large change's direction, and not its size. The other quantities are unchecked. No measured shift was compared for Pr.", "limits": "There is no silicon channel, gate metal or fixed charge, and the layer was put at the interface by hand. The potentials have no explicit long-range electrostatics. PET-MAD's energies favour large dipoles more than r²SCAN's do, so it probably exaggerates differences between layers. The slab's free faces can set its gap. The melt's height is fixed by an assumed volume for each oxide, which the added thickness mostly repeats.", "note": "This is one small glass. Its step scatters from glass to glass by 0.6 to 1.2 V, depending on the layer, so only the mean of many is a prediction. A state's shares are as our DFT code divides it among the atoms, and another division would give other shares.", "caution": "Some of these results are doubtful; see the notes after them.", "zero_of_the_shifts": "The blank only adds HfO₂ to HfO₂, which should shift nothing, yet its vacuum step lies 0.26 ± 0.05 V from that of the stack with no layer, for an unknown cause. So the zero of these shifts is unsure by about that much, and those from the blank were mostly more negative than the measured ones.", "threshold_shift_of_all_cells_V": {"mean": -0.412, "standard_error": 0.072, "cells": 128, "mean_from_the_stack_with_no_layer": -0.147}, "r2SCAN": {"vacuum_step_hafnia_less_silica_eV": -1.316, "slab_gap_eV": 4.132, "highest_filled_state_shares": {"Si": 0.03, "O": 0.95, "Hf": 0.0, "Mg": 0.01, "Pr": 0.0}, "lowest_empty_state_shares": {"Si": 0.0, "O": 0.41, "Hf": 0.59, "Mg": 0.0, "Pr": 0.0}, "threshold_shift_V": -0.31, "largest_force_left_eV_per_angstrom": 0.11, "dopants": {"Mg": {"effective_coordination_number": 4.09, "oxygen_bond_angstrom": 2.013, "share_of_its_oxygens_on_Si": 0.9, "share_of_its_oxygens_on_Hf": 0.2}, "Pr": {"effective_coordination_number": 7.14, "oxygen_bond_angstrom": 2.536, "share_of_its_oxygens_on_Si": 0.8, "share_of_its_oxygens_on_Hf": 0.47}}, "Si_O_Si_bridges": 38, "oxygens_on_one_Si": 21, "O_O_bonds": 0}, "structure_from_the_learned_potentials": {"cell_angstrom": [10.5, 10.5, 28.0], "elements": "Si Si O O Si O O Si O Si Si Si O O O O Si Si O O O O Si O O O O O Si O Si O O O O O Si O Si O Si O O O O O O O O O Si O Si Si Si Si O Si O O O O O Si Si O O O O O O Si O O O O O O Hf O O O O O Hf O O Hf O Hf O O Hf O O O Hf Hf O Hf Hf O O Hf O O O O Hf Hf O Hf Hf Hf O O O O Hf O O O O O O O Hf O Hf Hf O O Hf O O O O Hf Hf Hf O Hf O O O Mg Mg O Mg O O O Mg Mg O Pr O Mg O O Pr", "tags": "10011110111001011101001010100101101010011100011111101000111000010011101011221221211222222111112112122221121222212121111222111111212221212121112211111111111111111", "positions_angstrom": [[2.173, 2.612, 15.458], [10.06, 7.42, 6.131], [2.42, 7.739, 7.269], [3.706, 8.035, 9.578], [0.111, 9.414, 11.374], [0.776, 3.402, 9.426], [4.12, 4.494, 9.778], [6.4, 3.985, 6.677], [7.28, 0.918, 10.739], [3.259, 1.891, 11.49], [7.828, 9.788, 14.433], [7.18, 6.887, 5.824], [9.618, 8.591, 7.182], [6.952, 0.369, 15.348], [2.889, 2.609, 8.193], [2.495, 1.047, 10.313], [0.738, 3.594, 11.051], [7.951, 4.193, 9.459], [6.654, 5.325, 5.734], [9.942, 7.854, 11.243], [2.307, 5.9, 5.473], [6.117, 7.909, 5.094], [5.145, 4.13, 10.977], [0.992, 3.598, 6.667], [4.27, 8.361, 12.142], [8.722, 7.001, 5.265], [8.252, 6.275, 12.226], [6.251, 1.048, 8.241], [8.091, 9.01, 7.547], [4.97, 4.981, 12.323], [3.432, 8.661, 8.119], [0.911, 9.574, 9.946], [4.776, 2.528, 11.231], [0.709, 1.144, 8.115], [6.62, 4.235, 10.4], [4.889, 4.062, 7.247], [9.855, 6.326, 12.032], [2.571, 5.163, 7.948], [4.986, 8.916, 5.719], [5.299, 7.873, 15.817], [1.694, 0.247, 9.142], [10.464, 6.461, 13.555], [0.806, 8.001, 5.227], [0.138, 6.085, 6.891], [6.625, 2.439, 6.096], [6.876, 9.598, 13.132], [8.667, 2.791, 9.973], [1.099, 3.888, 15.363], [9.612, 0.209, 11.38], [8.774, 5.54, 9.646], [6.653, 0.112, 9.523], [2.778, 10.134, 8.112], [3.736, 7.549, 15.495], [1.266, 2.675, 8.002], [3.678, 4.028, 8.313], [6.469, 0.862, 6.616], [6.165, 7.458, 10.733], [4.871, 8.403, 10.652], [2.315, 2.577, 17.136], [7.447, 4.266, 7.876], [7.717, 10.283, 6.56], [4.834, 8.659, 7.325], [3.55, 8.438, 5.032], [8.758, 1.737, 11.316], [1.484, 5.181, 6.722], [7.299, 7.582, 7.31], [2.217, 3.164, 11.704], [7.749, 9.424, 9.079], [8.116, 8.156, 14.896], [5.354, 0.035, 5.691], [5.348, 9.922, 10.189], [2.321, 7.546, 5.654], [2.337, 9.77, 17.316], [7.396, 2.762, 17.135], [3.576, 4.444, 22.917], [6.022, 7.938, 22.964], [7.63, 0.985, 19.158], [6.341, 6.187, 21.152], [7.458, 0.939, 21.432], [2.978, 7.077, 16.909], [3.621, 6.183, 20.956], [2.331, 0.816, 19.337], [2.423, 7.936, 19.263], [8.875, 9.686, 20.955], [7.459, 4.438, 21.438], [8.829, 7.939, 22.913], [3.575, 0.939, 22.907], [2.21, 7.936, 21.434], [6.017, 0.934, 22.957], [9.434, 6.657, 15.364], [3.523, 2.893, 14.715], [3.754, 0.854, 12.616], [9.055, 9.679, 18.866], [4.949, 8.186, 18.808], [8.823, 0.941, 22.909], [7.548, 9.513, 17.475], [1.126, 8.108, 17.486], [10.123, 6.186, 22.541], [10.213, 7.936, 18.961], [2.21, 4.438, 21.438], [4.875, 9.684, 22.536], [6.34, 2.689, 21.15], [1.095, 9.687, 21.154], [6.955, 4.703, 16.606], [1.102, 9.276, 12.716], [6.02, 4.434, 22.968], [10.252, 4.374, 19.048], [8.869, 2.692, 20.956], [4.872, 6.185, 22.544], [2.207, 0.938, 21.437], [3.62, 2.694, 20.958], [9.136, 6.134, 18.901], [7.462, 7.936, 21.438], [1.034, 4.245, 17.477], [1.091, 6.186, 21.147], [8.686, 4.745, 15.368], [10.198, 2.577, 17.248], [7.697, 7.792, 19.327], [8.894, 2.722, 18.838], [8.827, 4.444, 22.914], [3.623, 9.684, 20.952], [1.09, 2.687, 21.147], [1.249, 1.242, 15.224], [4.905, 0.455, 17.864], [2.457, 4.891, 18.788], [0.106, 6.118, 17.14], [1.088, 0.952, 17.742], [10.133, 0.947, 19.173], [10.122, 9.686, 22.543], [3.791, 6.362, 18.778], [0.772, 7.934, 22.964], [0.766, 0.938, 22.966], [4.872, 2.687, 22.543], [5.528, 5.811, 17.815], [0.77, 4.434, 22.964], [7.76, 4.503, 19.184], [3.579, 7.937, 22.906], [3.64, 9.824, 18.849], [10.121, 2.687, 22.541], [6.439, 7.784, 17.581], [8.017, 6.472, 17.107], [6.665, 0.838, 17.252], [6.346, 9.685, 21.144], [8.869, 6.189, 20.956], [0.349, 5.154, 11.437], [3.114, 9.637, 12.991], [7.986, 7.137, 10.275], [2.944, 8.763, 14.729], [6.143, 0.894, 12.42], [5.936, 4.954, 15.041], [10.204, 2.625, 11.905], [0.541, 7.988, 15.489], [1.683, 7.337, 13.903], [0.587, 9.893, 14.776], [3.44, 6.35, 14.417], [6.189, 7.018, 13.171], [7.94, 2.026, 12.753], [4.253, 4.543, 14.112], [10.364, 9.815, 17.244], [9.289, 0.019, 14.408], [9.492, 2.52, 14.464]]}, "structure_after_r2SCAN": {"cell_angstrom": [10.5, 10.5, 28.0], "elements": "Si Si O O Si O O Si O Si Si Si O O O O Si Si O O O O Si O O O O O Si O Si O O O O O Si O Si O Si O O O O O O O O O Si O Si Si Si Si O Si O O O O O Si Si O O O O O O Si O O O O O O Hf O O O O O Hf O O Hf O Hf O O Hf O O O Hf Hf O Hf Hf O O Hf O O O O Hf Hf O Hf Hf Hf O O O O Hf O O O O O O O Hf O Hf Hf O O Hf O O O O Hf Hf Hf O Hf O O O Mg Mg O Mg O O O Mg Mg O Pr O Mg O O Pr", "tags": "10011110111001011101001010100101101010011100011111101000111000010011101011221221211222222111112112122221121222212121111222111111212221212121112211111111111111111", "positions_angstrom": [[1.909, 2.793, 15.204], [10.06, 7.42, 6.131], [2.42, 7.739, 7.269], [3.607, 8.015, 9.57], [-0.062, 9.419, 11.199], [0.738, 3.402, 9.394], [4.102, 4.553, 9.75], [6.4, 3.985, 6.677], [7.177, 0.963, 10.68], [3.193, 1.939, 11.457], [7.606, 9.901, 14.181], [7.18, 6.887, 5.824], [9.618, 8.591, 7.182], [6.631, 0.492, 14.998], [2.889, 2.609, 8.193], [2.427, 1.013, 10.333], [0.654, 3.588, 11.012], [7.918, 4.223, 9.456], [6.654, 5.325, 5.734], [9.755, 7.87, 11.073], [2.307, 5.9, 5.473], [6.117, 7.909, 5.094], [5.108, 4.17, 10.943], [0.992, 3.598, 6.667], [4.156, 8.431, 12.095], [8.722, 7.001, 5.265], [8.08, 6.297, 12.175], [6.251, 1.048, 8.241], [8.091, 9.01, 7.547], [4.888, 5.051, 12.246], [3.432, 8.661, 8.119], [0.817, 9.554, 9.827], [4.707, 2.572, 11.174], [0.709, 1.144, 8.115], [6.59, 4.244, 10.39], [4.889, 4.062, 7.247], [9.663, 6.304, 11.834], [2.571, 5.163, 7.948], [4.986, 8.916, 5.719], [5.011, 8.033, 15.498], [1.667, 0.232, 9.116], [10.284, 6.523, 13.35], [0.806, 8.001, 5.227], [0.138, 6.085, 6.891], [6.625, 2.439, 6.096], [6.728, 9.66, 12.848], [8.629, 2.81, 9.899], [0.848, 4.072, 15.078], [9.482, 0.232, 11.219], [8.714, 5.593, 9.698], [6.593, 0.09, 9.507], [2.778, 10.134, 8.112], [3.442, 7.699, 15.228], [1.266, 2.675, 8.002], [3.678, 4.028, 8.313], [6.469, 0.862, 6.616], [6.023, 7.439, 10.668], [4.771, 8.423, 10.616], [2.007, 2.772, 16.876], [7.447, 4.266, 7.876], [7.717, 10.283, 6.56], [4.834, 8.659, 7.325], [3.55, 8.438, 5.032], [8.646, 1.763, 11.234], [1.484, 5.181, 6.722], [7.299, 7.582, 7.31], [2.143, 3.194, 11.655], [7.698, 9.395, 9.078], [7.842, 8.278, 14.673], [5.354, 0.035, 5.691], [5.254, 9.913, 10.096], [2.321, 7.546, 5.654], [2.003, 9.969, 16.981], [7.101, 2.892, 16.797], [3.191, 4.666, 22.566], [5.637, 8.16, 22.613], [7.266, 1.173, 18.818], [5.956, 6.408, 20.801], [7.073, 1.16, 21.081], [2.669, 7.247, 16.631], [3.236, 6.405, 20.605], [1.981, 1.016, 19.003], [2.07, 8.147, 18.937], [8.49, 9.908, 20.604], [7.074, 4.659, 21.087], [8.444, 8.16, 22.562], [3.19, 1.161, 22.556], [1.825, 8.157, 21.083], [5.632, 1.156, 22.606], [9.177, 6.781, 15.066], [3.284, 3.041, 14.5], [3.711, 0.928, 12.593], [8.7, 9.882, 18.532], [4.599, 8.4, 18.46], [8.438, 1.162, 22.558], [7.203, 9.708, 17.145], [0.789, 8.309, 17.189], [9.738, 6.408, 22.19], [9.862, 8.135, 18.651], [1.825, 4.659, 21.087], [4.49, 9.906, 22.185], [5.955, 2.91, 20.799], [0.71, 9.909, 20.803], [6.691, 4.867, 16.407], [0.926, 9.322, 12.53], [5.636, 4.655, 22.617], [9.904, 4.554, 18.733], [8.484, 2.913, 20.605], [4.487, 6.407, 22.193], [1.822, 1.16, 21.086], [3.235, 2.916, 20.606], [8.827, 6.337, 18.577], [7.076, 8.158, 21.087], [0.722, 4.445, 17.195], [0.706, 6.408, 20.796], [8.422, 4.861, 15.181], [9.881, 2.768, 16.919], [7.349, 8.005, 18.997], [8.551, 2.895, 18.492], [8.442, 4.666, 22.563], [3.238, 9.906, 20.6], [0.705, 2.909, 20.796], [0.973, 1.432, 14.966], [4.549, 0.665, 17.515], [2.124, 5.085, 18.51], [-0.184, 6.304, 16.856], [0.748, 1.146, 17.426], [9.774, 1.161, 18.851], [9.737, 9.907, 22.192], [3.47, 6.566, 18.47], [0.387, 8.156, 22.613], [0.381, 1.16, 22.614], [4.487, 2.908, 22.192], [5.214, 6.019, 17.565], [0.385, 4.656, 22.613], [7.406, 4.7, 18.787], [3.194, 8.159, 22.555], [3.294, 10.03, 18.501], [9.736, 2.909, 22.19], [6.118, 7.959, 17.271], [7.718, 6.663, 16.813], [6.31, 1.006, 16.895], [5.961, 9.907, 20.793], [8.484, 6.41, 20.604], [0.232, 5.135, 11.36], [2.96, 9.735, 12.817], [7.832, 7.211, 10.185], [2.638, 8.926, 14.531], [5.985, 1.015, 12.362], [5.634, 5.201, 14.887], [10.125, 2.609, 11.855], [0.224, 8.165, 15.212], [1.421, 7.507, 13.629], [0.375, 10.051, 14.491], [3.135, 6.495, 14.17], [6.014, 7.104, 13.1], [7.795, 2.144, 12.618], [3.976, 4.714, 13.933], [10.034, 10.008, 16.958], [9.052, 0.141, 14.223], [9.277, 2.679, 14.33]]}, "notes_on_the_results": {"known_limit": "Where our DFT code holds a lanthanide's 4f shell in the core, it uses pslibrary's PAW files with an added f projector. That projector was set by agreement with VASP, so a repeat in VASP isn't wholly independent. "}, "run_times": ["melt and quench of 2 cells with the learned potential PET-MAD, 64 runs (161 atoms): 2,188 to 4,863 s each on 4 vCPUs (AMD EPYC, Intel Xeon).", "r²SCAN relaxation in our DFT code, 128 runs (161 atoms): 121 to 919 s each on 16 vCPUs (AMD EPYC, Intel Xeon).", "HSE06 single point in our DFT code, 4 runs (161 atoms): 596 to 662 s each on 16 vCPUs (AMD EPYC)."]}